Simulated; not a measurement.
{"formula": "HfZrO4", "space_group": "P-1", "property": "a dopant's or impurity's charge states, levels and formation energy", "of": {"defect": "Cd on Zr's site"}, "series": ["Guests on Zr's site in HfZrO4 (P-1)", "Cd on Zr's site in different crystals"], "results": {"r²SCAN": {"method": {"name": "r²SCAN supercell at one k-point, searched from several starting structures in PBEsol, corrected for its size, and set against HSE06's band edges, with the energies of the states that are stable or nearly so from a larger supercell of 144 atoms", "program": "VASP 6.6.1 for the supercells and the alignment of the band edges, and our DFT code for the host's permittivities, gap in HSE06 and competing phases, with our own scripts for the search, the relaxations and the size correction", "known_error": "As it's run here, against 16 measured levels of s and p elements on a site (12 in Si or Ge), this method was 0.09 eV off on average, or 7% of the gap (34% at worst), where guessing mid-gap is 31% off. That passed our mark. It gave no value for 2 more. The tests of the method as it's run here weren't blind: the calculation, and our rules for which values count, were refined after results on those cases had been seen, though nothing was fitted to them. Localised holes have come out as much as 0.8 eV too deep, which for Zn in Ga₂O₃ was 108% of the measured depth. Formation energies were checked only for 8 interstitial 3d metals in Si, and were 0.43 eV (16%) from measured ones on average, and mostly too low.", "formation_energies": "They are VASP's, all lowered by 0.05 eV, which is our DFT code's difference from it on single points at a charge of −2, each with its own elements. That is because VASP's PAW files here are lighter."}, "values": {"host_band_gap_in_HSE06_eV": 5.38, "stable_charges": [-1, -2], "further_charges_may_be_stable": true, "transition_levels": [{"charges": "-1/-2", "rests_on": "the carrier's orbital in the distorted cell without it, which avoids self-interaction", "above_valence_band_eV": 1.25, "below_conduction_band_eV": 4.12, "kind": "hole localised at the defect"}], "formation_energy_with_fermi_level_at_valence_band_top_eV": {"-1": 4.67, "-2": 5.92}, "formation_energy_with_fermi_level_in_mid_gap_eV": 0.54, "growth_for_these_energies": {"favours_the_defect": "most", "chemical_potentials_from_elements_at_0_K_eV": {"Cd": -1.42, "Zr": -9.04}, "in_equilibrium_with": ["O₂ gas at 1000 K and 1 bar", "solid CdO from the Materials Project", "solid ZrO₂ from the Materials Project"]}, "unpaired_electrons": {"-1": 1, "-2": 0}, "capture_of_a_carrier": {"charge_before": -1, "captures": "electron", "zero_phonon_line_eV": 4.12, "relaxation_energy_eV": 1.02, "mean_phonon_energy_meV": 52, "huang_rhys_factor": 19.5, "classical_barrier_to_nonradiative_capture_eV": 2.36, "emission_peak_if_radiative_eV": 3.1, "emission_width_at_300_K_eV": 0.62}}, "bader_charges": {"method": "Bader's partition of r²SCAN's density in our DFT code, on VASP's structures and spins, in units of e. They are usually much smaller than formal charges.", "by_the_cell's_charge": {"+1": {"guest": 1.38, "atom_that_it_replaces": 2.69, "nearest_neighbours": [{"element": "O", "count": 7, "mean_charge": -1.1, "in_the_perfect_crystal": -1.36}]}, "−2": {"guest": 1.37, "atom_that_it_replaces": 2.69, "nearest_neighbours": [{"element": "O", "count": 7, "mean_charge": -1.33, "in_the_perfect_crystal": -1.36}]}}}, "second_code": {"method": "Our DFT code repeated the stable states in r²SCAN as single points on VASP's structures and spins, with its own PAW files and its own energies of the elements. It then searched each for a lower electronic state, with the spin free and the atoms held. The structures, the band edges, any change in a larger supercell and any hydrogen-like estimate are taken from the first calculation, so those aren't checked. For a localised carrier only the closed shell at its structure was repeated, since its energy is taken from that.", "levels_above_valence_band": {"(−1/−2)": {"VASP_eV": 1.25, "dft_eV": 1.25, "difference_as_percent_of_the_gap": 0.0}}, "formation_energy_from_the_elements_in_mid_gap": {"VASP_eV": 8.22, "dft_eV": 8.17, "difference_as_percent": -0.6}, "search_by_charge": {"+1": "It found no state more than 0.05 eV lower.", "−2": "It found no state more than 0.05 eV lower."}}}, "HSE06": {"method": {"name": "HSE06 supercell at one k-point, with the atoms relaxed from where r²SCAN left them after a search in PBEsol, and corrected for its size, with r²SCAN's changes of energy in a larger supercell of 144 atoms", "program": "Our DFT code, after the semilocal runs in VASP 6.6.1, with our own scripts for the search, the relaxations and the size correction", "known_error": "As it's run here, against 18 measured levels of s and p elements on a site (13 in Si or Ge), this method was 0.08 eV off on average, or 9% of the gap (36% at worst), and mostly too high, where guessing mid-gap is 32% off. That passed our mark. The tests of the method as it's run here weren't blind: the calculation, and our rules for which values count, were refined after results on those cases had been seen, though nothing was fitted to them. It usually binds a localised hole less deeply than the study in r²SCAN does."}, "values": {"host_band_gap_eV": 5.45, "stable_charges": [1, 0, -2], "further_charges_may_be_stable": true, "transition_levels": [{"charges": "+1/0", "above_valence_band_eV": 1.09, "below_conduction_band_eV": 4.36}, {"charges": "0/-2", "above_valence_band_eV": 1.26, "below_conduction_band_eV": 4.19}]}}, "DD-RSH-CAM": {"method": {"name": "DD-RSH-CAM supercell at one k-point, with the atoms relaxed from where r²SCAN left them after a search in PBEsol, and corrected for its size, with r²SCAN's changes of energy in a larger supercell of 144 atoms", "program": "Our DFT code, after the semilocal runs in VASP 6.6.1, with our own scripts for the search, the relaxations and the size correction", "known_error": "As it's run here, against 16 measured levels of s and p elements on a site (13 in Si or Ge), this method was 0.10 eV off on average, or 10% of the gap (42% at worst), and mostly too high, where guessing mid-gap is 31% off. That passed our mark. It gave no value for 2 more. The tests of the method as it's run here weren't blind: the calculation, and our rules for which values count, were refined after results on those cases had been seen, though nothing was fitted to them. Localised holes have come out over 1 eV too deep, which for Li in MgO is over 150% of the measured depth."}, "values": {"host_band_gap_eV": 6.53, "stable_charges": [1, 0, -2], "further_charges_may_be_stable": true, "transition_levels": [{"charges": "+1/0", "above_valence_band_eV": 1.82, "below_conduction_band_eV": 4.71}, {"charges": "0/-2", "above_valence_band_eV": 1.97, "below_conduction_band_eV": 4.56}]}}}, "agreement": "The functionals r²SCAN, HSE06 and DD-RSH-CAM agree that this defect can turn negative (an acceptor level), but not on whether it can also turn positive (a donor level): in r²SCAN it is stable at a charge of −1 and −2; in HSE06 and DD-RSH-CAM at +1, 0 and −2. A level counts here however deep it is, and needn't dope the crystal. In r²SCAN a state at a disputed charge isn't counted, so that difference may not be real. Further charges may be stable in each. Of the levels that can be compared, (+1/0) differs most: HSE06 and DD-RSH-CAM put it 20% and 28% of the way up their gaps, and differ by 8% of the gap. These results aren't independent: the hybrids start from r²SCAN's structures and spins, or from each other's, and try no other charge, and r²SCAN takes HSE06's band edges.", "formation_energy_from_the_elements_in_mid_gap": {"about": "The guest comes from its element at 0 K, and any atom that it replaces returns to its own, so no compound limits their chemical potentials. The Fermi level is in the middle of HSE06's gap, and each method has its own lowest charge there. The elements have r²SCAN's structures and magnetic orders in each method, but for weak moments and moves worth under 0.05 eV, and any change that r²SCAN found in a larger supercell is added in each. Unless it's noted otherwise, the r²SCAN and rev-vdW-DF2 values are VASP's, shifted by our DFT code's difference from it on single points in r²SCAN. The HSE06 value comes from the same code and supercells as its levels, with no dispersion forces. The rev-vdW-DF2 value comes from single points in VASP on r²SCAN's structures and spins, at each charge within 0.5 eV of the lowest in r²SCAN. HSE06's and rev-vdW-DF2's formation energies haven't been checked against measurements. HSE06's value rests on elemental Zr, and a hybrid is poorly suited to a metal with partly filled d bands.", "r²SCAN": {"program": "VASP, shifted towards our DFT code", "charge": -2, "energy_eV": 8.17}, "HSE06": {"program": "our DFT code", "charge": -2, "energy_eV": 8.37, "by_charge_with_fermi_level_at_valence_band_top_eV": {"+1": 10.21, "0": 11.3, "−2": 13.82}}, "rev-vdW-DF2": {"program": "VASP, shifted towards our DFT code", "charge": -2, "energy_eV": 7.94}, "agreement": {"on_the_sign": "they agree", "spread_eV": 0.43, "spread_as_percent_of_the_mean_size": 5}}, "explaining_quantities": {"about": "These are for the first supercell, and the charges that came out stable, except those whose energy is only an estimate. Each functional relaxes from the last one's structure, and stops once it's predicted to gain under 8 meV more (16 in r²SCAN, after its first step), so distances may be a few hundredths of an Å off its own minimum, or still the last one's. One k-point can split bonds that should be equal, by as much as 6% for a soft centre in a narrow gap, and so a splitting of that size doesn't show a real distortion. A guest's move off its site may be false too. Orbitals are Kohn–Sham ones at the supercell's one k-point, which misses the band edges, and count from that functional's own valence-band top with no correction for the cell's charge, so they aren't transition levels. The nearest atoms needn't all be bonded.", "host_band_edges_on_r²SCAN's_structure_with_the_mean_potentials_aligned": {"r²SCAN": {"valence_band_top_eV": 0.0, "conduction_band_bottom_eV": 4.29}, "HSE06": {"valence_band_top_eV": -0.7, "conduction_band_bottom_eV": 4.68}}, "host_static_permittivity_in_r²SCAN_principal_values": [15.5, 19.6, 21.4], "r²SCAN": {"moments_and_shares": "within VASP's atomic spheres", "nearest_atoms_of_the_replaced_atom_Å": {"O": [2.06, 2.07, 2.15, 2.16, 2.18, 2.26, 2.27]}, "by_charge": {"+1": {"is_settled": false, "nearest_atoms_Å": {"O": [2.16, 2.16, 2.28, 2.31, 2.33, 2.36, 2.53]}, "guest_off_its_site_Å": 0.23, "largest_move_of_a_host_atom_Å": 1.05, "the_cell's_moment_μB": 1, "moment_on_the_guest_μB": 0.01, "highest_filled_orbital": {"eV": -0.09, "percent_on_the_guest": 0}, "lowest_empty_orbital": {"eV": 0.63, "percent_on_the_guest": 2}}, "-1": {"nearest_atoms_Å": {"O": [2.16, 2.19, 2.24, 2.33, 2.34, 2.41, 2.46]}, "guest_off_its_site_Å": 0.08, "largest_move_of_a_host_atom_Å": 0.28, "percent_of_the_trapped_carrier_on_the_guest": 6}, "-2": {"no_atom_moved_in_this_functional": true, "nearest_atoms_Å": {"O": [2.18, 2.2, 2.26, 2.35, 2.38, 2.39, 2.45]}, "guest_off_its_site_Å": 0.07, "largest_move_of_a_host_atom_Å": 0.17, "the_cell's_moment_μB": 0, "highest_filled_orbital": {"eV": 0.16, "percent_on_the_guest": 10}, "lowest_empty_orbital": {"eV": 4.52, "percent_on_the_guest": 0}}}}, "HSE06": {"moments_and_shares": "Hirshfeld's and Voronoi's, in our DFT code", "nearest_atoms_of_the_replaced_atom_Å": {"O": [2.05, 2.06, 2.14, 2.16, 2.17, 2.26, 2.27]}, "by_charge": {"+2": {"is_settled": false, "nearest_atoms_Å": {"O": [2.12, 2.16, 2.26, 2.29, 2.32, 2.45, 2.69]}, "guest_off_its_site_Å": 0.26, "largest_move_of_a_host_atom_Å": 1.15, "the_cell's_moment_μB": 0, "highest_filled_orbital": {"eV": -0.1, "percent_on_the_guest": 0}, "lowest_empty_orbital": {"eV": 1.93, "percent_on_the_guest": 0}}, "+1": {"nearest_atoms_Å": {"O": [2.14, 2.14, 2.24, 2.3, 2.36, 2.37, 2.53]}, "guest_off_its_site_Å": 0.28, "largest_move_of_a_host_atom_Å": 1.1, "the_cell's_moment_μB": 1, "moment_on_the_guest_μB": 0.02, "highest_filled_orbital": {"eV": -0.07, "percent_on_the_guest": 0}, "lowest_empty_orbital": {"eV": 2.34, "percent_on_the_guest": 2}}, "0": {"nearest_atoms_Å": {"O": [2.15, 2.16, 2.25, 2.3, 2.34, 2.39, 2.44]}, "guest_off_its_site_Å": 0.23, "largest_move_of_a_host_atom_Å": 1.04, "the_cell's_moment_μB": 0, "highest_filled_orbital": {"eV": 0.25, "percent_on_the_guest": 3}, "lowest_empty_orbital": {"eV": 5.42, "percent_on_the_guest": 0}}, "-2": {"nearest_atoms_Å": {"O": [2.17, 2.19, 2.25, 2.34, 2.38, 2.38, 2.45]}, "guest_off_its_site_Å": 0.07, "largest_move_of_a_host_atom_Å": 0.17, "the_cell's_moment_μB": 0, "highest_filled_orbital": {"eV": 0.12, "percent_on_the_guest": 8}, "lowest_empty_orbital": {"eV": 5.7, "percent_on_the_guest": 0}}}}, "DD-RSH-CAM": {"moments_and_shares": "Hirshfeld's and Voronoi's, in our DFT code", "nearest_atoms_of_the_replaced_atom_Å": {"O": [2.05, 2.06, 2.13, 2.15, 2.16, 2.26, 2.28]}, "by_charge": {"+2": {"is_settled": false, "nearest_atoms_Å": {"O": [2.13, 2.15, 2.26, 2.3, 2.33, 2.39, 2.65]}, "guest_off_its_site_Å": 0.29, "largest_move_of_a_host_atom_Å": 1.16, "the_cell's_moment_μB": 0, "highest_filled_orbital": {"eV": -0.09, "percent_on_the_guest": 0}, "lowest_empty_orbital": {"eV": 3.47, "percent_on_the_guest": 0}}, "+1": {"nearest_atoms_Å": {"O": [2.14, 2.15, 2.25, 2.31, 2.35, 2.36, 2.53]}, "guest_off_its_site_Å": 0.3, "largest_move_of_a_host_atom_Å": 1.14, "the_cell's_moment_μB": 1, "moment_on_the_guest_μB": 0.02, "highest_filled_orbital": {"eV": -0.09, "percent_on_the_guest": 0}, "lowest_empty_orbital": {"eV": 3.76, "percent_on_the_guest": 3}}, "0": {"nearest_atoms_Å": {"O": [2.16, 2.17, 2.24, 2.3, 2.35, 2.37, 2.45]}, "guest_off_its_site_Å": 0.24, "largest_move_of_a_host_atom_Å": 1.04, "the_cell's_moment_μB": 0, "highest_filled_orbital": {"eV": 0.2, "percent_on_the_guest": 2}, "lowest_empty_orbital": {"eV": 6.59, "percent_on_the_guest": 0}}, "-2": {"nearest_atoms_Å": {"O": [2.17, 2.2, 2.25, 2.33, 2.36, 2.4, 2.45]}, "guest_off_its_site_Å": 0.07, "largest_move_of_a_host_atom_Å": 0.17, "the_cell's_moment_μB": 0, "highest_filled_orbital": {"eV": 0.07, "percent_on_the_guest": 5}, "lowest_empty_orbital": {"eV": 6.78, "percent_on_the_guest": 0}}}}}, "structure": {"host": {"relaxed_in": "r²SCAN", "relaxed_by": "our DFT code", "cell": {"a": 5.133, "b": 5.204, "c": 5.312, "alpha": 89.89, "beta": 80.57, "gamma": 89.85}, "sites": [["Hf", "2i", 0.2229, 0.4587, 0.2084], ["Zr", "2i", 0.2246, 0.0427, 0.7095], ["O", "2i", 0.0505, 0.7554, 0.9784], ["O", "2i", 0.052, 0.7403, 0.4782], ["O", "2i", 0.4289, 0.167, 0.3435], ["O", "2i", 0.4318, 0.3345, 0.8447]], "starting_structure": "an ordered model of a disordered alloy, made by putting other elements into a structure from the Materials Project or the Crystallography Open Database and relaxing it with the learned potential PET-OMat"}, "defect_in_r²SCAN": {"supercell_vectors_Å": [[-6.006, 5.199, -5.218], [-6.042, -5.209, -5.214], [-3.35, 0.023, 10.493]], "the_16_nearest_atoms_from_the_guest_by_charge_Å": {"+1, not settled": [["O", 1.95, -0.83, -0.38], ["O", -0.67, -1.44, 1.47], ["O", -1.13, -1.47, -1.33], ["O", -0.95, 1.33, 1.64], ["O", 1.21, 1.95, -0.38], ["O", -1.54, 1.34, -1.18], ["O", 1.19, 1.44, -1.7], ["Hf", -2.17, -2.42, 0.37], ["Zr", -1.68, -0.25, 2.99], ["Hf", -2.07, 2.76, 0.34], ["Zr", -2.64, -0.28, -2.28], ["Zr", 2.68, -0.29, -2.24], ["O", -3.4, -0.98, -0.42], ["O", 1.3, -1.63, -2.98], ["O", 2.23, -1.78, 2.26], ["Hf", 0.44, 2.43, 2.68]], "-1": [["O", 1.86, -1.03, -0.38], ["O", 1.17, 1.71, 0.71], ["O", -0.73, -1.49, 1.5], ["O", -1.63, 1.28, -1.07], ["O", -1.19, -1.59, -1.25], ["O", 0.69, 0.69, -2.2], ["O", -1.22, 1.22, 1.75], ["Zr", 2.52, -0.44, -2.22], ["Hf", -2.24, -2.51, 0.45], ["Hf", 0.44, 2.24, 2.58], ["Hf", -2.18, 2.64, 0.44], ["Zr", -2.67, -0.37, -2.18], ["Hf", -0.53, 2.29, -2.63], ["Zr", -1.78, -0.35, 3.05], ["O", -3.42, -1.01, -0.26], ["O", 2.14, -1.88, 2.31]], "-2": [["O", 1.88, -1.06, -0.32], ["O", 1.18, 1.71, 0.73], ["O", -0.74, -1.51, 1.5], ["O", 0.74, 0.73, -2.1], ["O", -1.2, -1.62, -1.25], ["O", -1.72, 1.26, -1.08], ["O", -1.24, 1.2, 1.74], ["Zr", 2.42, -0.39, -2.21], ["Hf", -2.25, -2.53, 0.44], ["Hf", 0.44, 2.22, 2.58], ["Hf", -2.19, 2.61, 0.42], ["Zr", -2.67, -0.37, -2.17], ["Hf", -0.47, 2.2, -2.64], ["Zr", -1.79, -0.37, 3.04], ["O", -3.42, -1.01, -0.24], ["O", 2.15, -1.93, 2.33]]}}}, "notes": {"on all the methods": ["Charges from +2 to −4 were calculated, in a supercell of 72 atoms whose images lie 9.5 Å apart. There, at one mean-value k-point, away from Γ, VASP relaxed 103 defect structures with PBEsol, and then, with r²SCAN, the best at each charge that the defect held. A relaxation stops, often at its first step in the second functional, once it is predicted to gain under 4 meV more in the first or 8 meV in the second (16 after its first step), and that gain is counted. One that runs out of steps may have up to 50 meV left. The size correction (after Kumagai and Oba) uses a static permittivity of 16 to 21 by axis. Of the structures in PBEsol, 32 began from random distortions, at charges of +1, 0, −1 and −2, and five of these came to no usable end. Where PBEsol left other forms near the best there, the lowest few were relaxed in r²SCAN too. That stage found no clearly lower state that is counted.", "Only the nearest neighbours are listed, so longer bonds may be left out.", "Every value leaves out spin–orbit coupling, which in r²SCAN hardly changes the host's gap.", "The host was relaxed with its symmetry kept. On a coarser k-mesh that both codes took, VASP's gap with the supercell's PAW files differs from our DFT code's in HSE06 by −0.027 eV (−0.5%), and in DD-RSH-CAM by −0.047 eV (−0.7%). The conduction-band bottom is set by our DFT code's gap, so depths below it from VASP's cells would change by as much against VASP's own.", "DD-RSH-CAM's share of exact exchange comes from the electronic permittivity in r²SCAN, and wasn't made self-consistent. Fitted to the screening in the random-phase approximation on r²SCAN's bands, its inverse range is 1.49 Å⁻¹.", "The search can still miss a lower structure. In 91 settled defects of a random sample, twelve further random starting structures at each charge that they held lowered the least energy at some Fermi level by over 0.1 eV in 11, in r²SCAN's first supercell. The median of those falls was 0.4 eV (17% of the gap), and the largest 1.9 eV. Counting unstable charges too, 27 of 424 states fell by over 0.1 eV. This record's values include no such further random structures.", "To scale any error here, 0.1 eV is 1.9% of this crystal's gap in HSE06. The tests and other runs of ours that the methods' notes cite mostly used earlier builds of the programs."], "on r²SCAN": ["Aligned by the mean electrostatic potential, HSE06's valence-band top lies 0.70 eV below r²SCAN's, and its conduction-band bottom 0.39 eV above r²SCAN's, whose gap is 4.29 eV with the supercell's settings. Unless it is said below, a deep level stays put while those edges move, so its depth changes by that edge's shift.", "With r²SCAN, VASP also relaxed the states that are stable or nearly so in a larger supercell, of 144 atoms whose images lie 12.4 Å apart, and corrected them likewise. That changed their energies by +0.08 eV at +1, +0.07 eV at 0, +0.02 eV at −1, −0.02 eV at −1 with the hole trapped and +0.01 eV at −2. The results include those changes, while the structures and the relaxation that follows a capture are the first cell's. Any other charge takes the change of the nearest one that was repeated without a trapped carrier. Counting from the valence-band top, the first cell alone gave (+1/−1) at 1.06 eV; (−1/−2) at 1.23 eV. Not all of that is settled.", "At the level (−1/−2) the hole is localised on a single O (one with 1 Cd, 1 Hf and 1 Zr neighbours). Its energy is taken from the orbital that it empties, in the distorted cell with that orbital filled, since r²SCAN would spread it out, and moves with the valence-band top from r²SCAN to HSE06. It isn't clear whether one of its orbitals shifts with a band edge from r²SCAN to HSE06, which leaves its donor level (between 4.37 and 5.38 eV below the conduction-band bottom) and its acceptor level unsettled.", "At a charge of −2, it has 7 O at 2.18 to 2.45 Å, where Zr had 7 O at 2.05 to 2.27 Å. At a charge of +1, with one unpaired electron and 84% of the atoms' spin on four O, it has 7 O at 2.16 to 2.53 Å, where Zr had 7 O at 2.05 to 2.27 Å, and one O atom has moved 1.1 Å off its site, and two O have formed a bond of 1.42 Å. At a charge of −1 the defect has the localised hole. 55% of its orbital is on one O, with 16% on another O nearby. The first O's bond to Hf, of 1.98 Å, lengthens by 0.08 Å, its bond to Zr, of 2.01 Å, lengthens by 0.13 Å, and its bond to Cd, of 2.35 Å, lengthens by 0.06 Å.", "At a charge of −1 the defect can capture an electron from the conduction-band bottom, which frees 4.12 eV. The atoms then move, by 2.4 amu^½ Å in mass-weighted distance, and give 1.02 eV to phonons, so the emission peaks at 3.10 eV. Of that relaxation, 0.30 eV is the correction for the cell's size, mostly for the ions' polarisation beyond it. The motion and its forces are only those within the cell. By the forces that set off that motion, the phonons' mean energy is 52 meV, and so the Huang–Rhys factor is 20. That makes the band 0.54 eV wide at half its height in the cold, and 0.62 eV at 300 K. The two states' parabolas cross 2.4 eV up, which is the classical barrier to capture without light. Any error in HSE06's gap passes into these energies. Stiff modes rule the phonons' mean energy, so the Huang–Rhys factor is a lower bound. The electron is taken from its band's edge, though by this method it first traps itself in this crystal, by 0.17 eV, which would lower the zero-phonon line by as much. In our tests of an earlier version of this method in GaN, emission peaks were 0.15 to 0.9 eV too low, or 4 to 26% of its gap.", "At a charge of 0 at least one starting structure didn't settle, or moved atoms too far out for this cell, and is left out.", "The energy at a charge of +1 turns on whether one of its orbitals shifts with a band edge from r²SCAN to HSE06, so neither that nor its levels are settled. By this method a hole also traps itself in the perfect crystal, by 0.35 eV, so no more than the rest of its depth binds it to the defect. Whether a charge more positive than −1 is stable isn't known, since that turns on an energy that this method can't give.", "These numbers aren't settled, and are only for information. With the Fermi level at the valence-band top, the formation energy came out at 3.70 eV at a charge of +2, 2.65 eV at +1 and 3.70 eV at 0. Counted from the valence-band top, the runs put the level (+1/−1) at 1.01 eV.", "O₂ is taken as no richer than at 1000 K and 1 bar, and all else is at 0 K. With the Fermi level less than 2.42 eV below the conduction-band bottom its energy is below zero, so it would form until it had pushed the Fermi level back.", "HSE06 often makes so wide a gap too narrow, by a few tenths of an eV or, in the widest, by over 2 eV, so levels may lie further from one edge or both than is given, and one just inside the true gap may be missed. The edges' error also passes into the formation energies of charged states, and of those with a shallow or localised carrier.", "The chemical potentials rest on energies at 0 K in r²SCAN, by our DFT code, of the elements, the host and any competing phases, each relaxed within its symmetry and searched for lower magnetic states in small cells. Those phases were picked from lists of known and predicted crystals by earlier calculations and learned potentials' estimates, so one may have been missed. Unmeasured cells that seem to be only the host with a little of the guest weren't counted.", "Between the charges +1 and −2 this Cd's Bader charge changes by only 0.01 e, so the carriers that make that difference probably lie mostly on the host's atoms."], "on HSE06": ["Our DFT code then relaxed the perfect cell and six of the defect's structures in HSE06, on the same lattice. The perfect cell's atoms moved by up to 0.02 Å, which gained 0.10 eV, and the defect's structures were given the same moves beforehand. The valence-band top and the gap of 5.45 eV are HSE06's by our DFT code for the crystal's own cell, whose atoms were relaxed likewise, but on a k-mesh and with its symmetry kept. That widened the gap by 0.07 eV.", "A charge of +2 isn't counted, since its last carriers may belong to the host, and stay near the defect only in so small a cell. But it may be a real state of the defect.", "At each structure's end our DFT code searched for a lower electronic state, with the net spin free. The atoms were held in that search, so it can miss a state that is lower only once they have moved. At a charge of +2 the state that counts is that search's, with opposed moments and no net spin, and lies 0.25 eV below the state with no net spin from which the search began, which is part of its gain on relaxing.", "With r²SCAN, VASP also relaxed the states that are stable or nearly so in a larger supercell, of 144 atoms whose images lie 12.4 Å apart, and corrected them likewise. That changed their energies by +0.08 eV at +1, +0.07 eV at 0, −0.02 eV at −1 and +0.01 eV at −2. HSE06 wasn't run in that cell, and its energies at those charges are given the same changes. Any other charge takes the change of the nearest one that was repeated without a trapped carrier. Where its own hole is spread and not trapped, that state takes the change of the one without it.", "As the Fermi level rises through the gap, the defect's charge seems to go from +2 to +1, then 0, then −2. (+2/+1) isn't settled, and came out 0.26 eV above the valence-band top and 5.18 eV below the conduction-band bottom. (+1/0) lies 1.09 eV above the valence-band top and 4.36 eV below the conduction-band bottom. (0/−2) lies 1.26 eV above the valence-band top and 4.19 eV below the conduction-band bottom. It takes more than one electron at once (negative U), and there the charge −1 lies 0.19 eV higher.", "Counting from the valence-band top, the study from r²SCAN's energies, in HSE06's gap of 5.38 eV on r²SCAN's structure, has (+1/−1) at 1.01 eV; (−1/−2) at 1.25 eV. That study's energy at a charge of −1 isn't plain r²SCAN's, whose self-interaction tends to spread a carrier. The trapped hole's energy is taken from its orbital, as calculated in the same structure without that carrier. Not all of that study's levels are settled.", "At a charge of −2, it has 7 O at 2.17 to 2.45 Å, where Zr had 7 O at 2.04 to 2.27 Å. At a charge of 0, it has 7 O at 2.15 to 2.44 Å, where Zr had 7 O at 2.04 to 2.27 Å, and one O atom has moved 1.0 Å off its site, and two O have formed a bond of 1.47 Å. At a charge of +1, with one unpaired electron and 83% of the atoms' spin on two O, it has 7 O at 2.14 to 2.53 Å, where Zr had 7 O at 2.04 to 2.27 Å, and lies 0.3 Å off the site, and one O atom has moved 1.1 Å off its site, and two O have formed a bond of 1.31 Å. At a charge of +2, it has 6 O at 2.12 to 2.45 Å, where Zr had 7 O at 2.04 to 2.27 Å (of which 1 O is now 2.69 Å away), and lies 0.3 Å off the site, and 2 O atoms have moved 1.0 to 1.2 Å off their sites, and two O have formed a bond of 1.30 Å.", "The defect's own relaxation in HSE06 gained 0.71 eV at +2, 0.17 eV at +1, 0.03 eV at 0, 0.25 eV at −1 and 0.01 eV at −2. With self-interaction taken out, the study in r²SCAN traps a hole 1.25 eV from the valence-band top, at a charge of −1. Methods can differ by half an eV or more on such a carrier, even on one structure.", "The following capture's numbers are only for information, and aren't settled, since one of its two states isn't counted as stable. At a charge of 0 the defect can capture an electron from the conduction-band bottom, which frees 4.00 eV. The atoms then move, by 7.1 amu^½ Å in mass-weighted distance, and give 4.11 eV to phonons, which is more than that, so it gives off no light. Of that relaxation, 0.27 eV is the correction for the cell's size, mostly for the ions' polarisation beyond it. The motion and its forces are only those within the cell. By the forces that set off that motion, the phonons' mean energy is 44 meV, and so the Huang–Rhys factor is 94. The two states' parabolas cross 0.00 eV up, which is the classical barrier to capture without light. Any error in HSE06's gap passes into these energies. This capture is at the level (0/−1), 1.45 eV above the valence-band top and 4.00 eV below the conduction-band bottom. That isn't among the levels above, since the state at a charge of −1 misses being stable by 0.19 eV where it comes nearest. In that state, with one unpaired electron and 66% of the atoms' spin on one O, it has 7 O at 2.15 to 2.45 Å, where Zr had 7 O at 2.04 to 2.27 Å.", "At a charge of 0 at least one starting structure didn't settle, or moved atoms too far out for this cell, and is left out. That near the valence-band top, and at so high a charge, (+2/+1) may not lie in the gap at all, given the error of the correction for the cell's size.", "HSE06 often makes so wide a gap too narrow, by a few tenths of an eV or, in the widest, by over 2 eV, so levels may lie further from one edge or both than is given, and one just inside the true gap may be missed.", "The search can miss holes that are trapped on separate anions, and the hybrid was given a further start for them only where its notes say so, on one choice of atoms. So a state with several holes may lie lower than any here, by some tenths of an eV or more, which would move or add levels on the valence band's side.", "This Cd has no valence electron left to give once the defect's charge is −2, so at 0 and +2 the further holes are on the host's atoms."], "on DD-RSH-CAM": ["Our DFT code then relaxed the perfect cell and six of the defect's structures in DD-RSH-CAM, on the same lattice. The perfect cell's atoms moved by up to 0.06 Å, which gained 0.20 eV, and the defect's structures were given the same moves beforehand. The valence-band top and the gap of 6.53 eV are DD-RSH-CAM's by our DFT code for the crystal's own cell, whose atoms were relaxed likewise, but on a k-mesh and with its symmetry kept. That widened the gap by 0.14 eV. DD-RSH-CAM's share of exact exchange falls from 100% at short range to 21% at long range, which is the inverse of the crystal's electronic permittivity, and is half way between at 0.3 Å. Where a band edge is made of d levels whose shell isn't full, DD-RSH-CAM's gap can be far too wide: by 1 to 3 eV in the monoxides from MnO to NiO (Liu et al., 2020, J. Phys.: Condens. Matter 32, 015502). In our tests it is 0.7 eV too wide in TiO₂, whose shell is empty, and in LiCoO₂, whose cobalt has no moment, it is 6.5 eV where HSE06 gives 4.2.", "A charge of +2 isn't counted, since its last carriers may belong to the host, and stay near the defect only in so small a cell. But it may be a real state of the defect.", "At each structure's end our DFT code searched for a lower electronic state, with the net spin free. The atoms were held in that search, so it can miss a state that is lower only once they have moved. At a charge of +2 the state that counts is that search's, with opposed moments and no net spin, and lies 0.85 eV below the state with no net spin from which the search began, which is part of its gain on relaxing.", "With r²SCAN, VASP also relaxed the states that are stable or nearly so in a larger supercell, of 144 atoms whose images lie 12.4 Å apart, and corrected them likewise. That changed their energies by +0.08 eV at +1, +0.07 eV at 0, −0.02 eV at −1 and +0.01 eV at −2. DD-RSH-CAM wasn't run in that cell, and its energies at those charges are given the same changes. Any other charge takes the change of the nearest one that was repeated without a trapped carrier. Where its own hole is spread and not trapped, that state takes the change of the one without it.", "As the Fermi level rises through the gap, the defect's charge seems to go from +2 to +1, then 0, then −2. (+2/+1) isn't settled, and came out 1.14 eV above the valence-band top and 5.38 eV below the conduction-band bottom. (+1/0) lies 1.82 eV above the valence-band top and 4.71 eV below the conduction-band bottom. (0/−2) lies 1.97 eV above the valence-band top and 4.56 eV below the conduction-band bottom. It takes more than one electron at once, but there the charge −1 lies 0.06 eV higher, so near that a negative U isn't shown.", "Counting from the valence-band top, the study from r²SCAN's energies, in HSE06's gap of 5.4 eV, has (+1/−1) at 1.01 eV; (−1/−2) at 1.25 eV. That puts (+1/−1) 4.37 eV and (−1/−2) 4.12 eV below HSE06's conduction-band bottom. That study's energy at a charge of −1 isn't plain r²SCAN's, whose self-interaction tends to spread a carrier. The trapped hole's energy is taken from its orbital, as calculated in the same structure without that carrier. Not all of that study's levels are settled.", "At a charge of −2, it has 7 O at 2.17 to 2.45 Å, where Zr had 7 O at 2.04 to 2.28 Å. At a charge of 0, it has 7 O at 2.16 to 2.45 Å, where Zr had 7 O at 2.04 to 2.28 Å, and one O atom has moved 1.0 Å off its site, and two O have formed a bond of 1.46 Å. At a charge of +1, with one unpaired electron and 88% of the atoms' spin on two O, it has 7 O at 2.14 to 2.53 Å, where Zr had 7 O at 2.04 to 2.28 Å, and lies 0.3 Å off the site, and one O atom has moved 1.1 Å off its site, and two O have formed a bond of 1.29 Å. At a charge of +2, it has 6 O at 2.13 to 2.39 Å, where Zr had 7 O at 2.04 to 2.28 Å (of which 1 O is now 2.65 Å away), and lies 0.3 Å off the site, and one O atom has moved 1.2 Å off its site, and two O have formed a bond of 1.29 Å.", "The defect's own relaxation in DD-RSH-CAM gained 1.57 eV at +2, 0.28 eV at +1, 0.04 eV at 0, 0.08 eV at −1 and 0.01 eV at −2. With self-interaction taken out, the study in r²SCAN traps a hole 1.25 eV from the valence-band top, at a charge of −1. Methods can differ by half an eV or more on such a carrier, even on one structure.", "The following capture's numbers are only for information, and aren't settled, since one of its two states isn't counted as stable. At a charge of 0 the defect can capture an electron from the conduction-band bottom, which frees 4.50 eV. The atoms then move, by 7.1 amu^½ Å in mass-weighted distance, and give 4.40 eV to phonons, so the emission peaks at 0.10 eV. Of that relaxation, 0.28 eV is the correction for the cell's size, mostly for the ions' polarisation beyond it. The motion and its forces are only those within the cell. By the forces that set off that motion, the phonons' mean energy is 37 meV, and so the Huang–Rhys factor is 120. That makes the band 0.95 eV wide at half its height in the cold, and 1.21 eV at 300 K. The two states' parabolas cross 0.00 eV up, which is the classical barrier to capture without light. Any error in DD-RSH-CAM's gap passes into these energies. This capture is at the level (0/−1), 2.03 eV above the valence-band top and 4.50 eV below the conduction-band bottom. That isn't among the levels above, since the state at a charge of −1 misses being stable by 0.06 eV where it comes nearest. In that state, with one unpaired electron and 75% of the atoms' spin on one O, it has 7 O at 2.16 to 2.47 Å, where Zr had 7 O at 2.04 to 2.28 Å.", "At a charge of 0 at least one starting structure didn't settle, or moved atoms too far out for this cell, and is left out.", "The search can miss holes that are trapped on separate anions, and the hybrid was given a further start for them only where its notes say so, on one choice of atoms. So a state with several holes may lie lower than any here, by some tenths of an eV or more, which would move or add levels on the valence band's side.", "This Cd has no valence electron left to give once the defect's charge is −2, so at 0 and +2 the further holes are on the host's atoms."]}, "run_times": ["HSE06 single point, with a search for lower states, in our DFT code, 2 runs (72 atoms): 518 to 1,086 s each on 8 vCPUs (AMD EPYC, Intel Xeon).", "HSE06 relaxation, with a search for lower states, in our DFT code, 7 runs (72 atoms): 307 to 3,464 s each on 8 vCPUs (AMD EPYC, Intel Xeon).", "HSE06 band edges of the host in our DFT code (12 atoms): 26 s on 16 vCPUs (AMD EPYC).", "HSE06 relaxation of the host's own cell in our DFT code (12 atoms): 180 s on 8 vCPUs (Intel Xeon).", "HSE06 band edges of the host in our DFT code (12 atoms): 40 s on 8 vCPUs (AMD EPYC).", "DD-RSH-CAM single point, with a search for lower states, in our DFT code, 2 runs (72 atoms): 738 to 2,107 s each on 8 vCPUs (AMD EPYC, Intel Xeon).", "DD-RSH-CAM relaxation, with a search for lower states, in our DFT code, 7 runs (72 atoms): 609 to 6,964 s each on 8 vCPUs (AMD EPYC, Intel Xeon).", "DD-RSH-CAM band edges of the host in our DFT code (12 atoms): 32 s on 16 vCPUs (AMD EPYC).", "DD-RSH-CAM relaxation of the host's own cell in our DFT code (12 atoms): 278 s on 8 vCPUs (Intel Xeon).", "DD-RSH-CAM band edges of the host in our DFT code (12 atoms): 132 s on 8 vCPUs (AMD EPYC).", "HSE06 single point of a reference in our DFT code, 2 runs (2 atoms): 36 to 41 s each on 8 vCPUs (AMD EPYC).", "r²SCAN single point, with a search for lower states, in our DFT code, 4 runs (72 atoms): 38 to 146 s each on 8 vCPUs (AMD EPYC).", "r²SCAN single point of a reference in our DFT code, 2 runs (2 atoms): 3 to 8 s each on 8 vCPUs (AMD EPYC)."]}